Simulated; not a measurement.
{"formula": "BaY2O4", "space_group": "Pnma", "property": "point defect", "of": {"defect": "interstitial Ba"}, "method": {"name": "r²SCAN supercell at one k-point, searched from several starting structures in PBEsol, relaxed in VASP, given its energies by single points in our DFT code, corrected for its size, and set against HSE06's band edges, with VASP's changes of energy in a larger supercell of 168 atoms", "program": "VASP 6.6.1 for the supercells' structures, with our DFT code for their energies, our DFT code for the band edges and the permittivity, and pydefect 0.10.1 for the correction", "known_error": "This sort of defect wasn't checked systematically, but donors' levels deeper than 0.1 eV were 0.4 eV from measured ones on average, and anion vacancies' 0.6 eV; formation energies were 0.5 eV off for Schottky and Frenkel pairs, nearly all in halides, and a like calculation of neutral oxygen vacancies was 0.8 eV off; those tests had no larger supercell. All those tests but the oxygen vacancies' had VASP's energies for the supercells, and not our DFT code's. The cells weren't relaxed again in our DFT code, which would usually change the energies only slightly."}, "notes": ["Charges from +2 to 0 were calculated, in a supercell of 84 atoms whose images lie 10.4 Å apart. There, at one mean-value k-point, away from Γ, VASP relaxed 29 defect structures with PBEsol, and then, with r²SCAN, the best at each charge that the defect held. A relaxation stops, often at its first step in the second functional, once it is predicted to gain under 4 meV more in the first or 8 meV in the second, and that gain is counted. One that runs out of steps may have up to 50 meV left. The size correction (after Kumagai and Oba) uses a static permittivity of 17.5 to 18.7 by axis.", "Only its likeliest places were calculated, so a lower one may have been missed. Only the nearest neighbours are listed, so longer bonds may be left out. HSE06 often makes so wide a gap too narrow, by a few tenths of an eV or, in the widest, by over 2 eV, so levels may lie further from one edge or both than is given, and one just inside the true gap may be missed. The edges' error also passes into the formation energies of charged states, and of those with a shallow or localised carrier.", "The remaining notes are on the crystal's structure and ground state.", "The gap in r²SCAN is typically 20 to 30% too narrow, by our tests."], "caution": "Some of these results are doubtful; see the notes after them.", "structure": {"cell": {"a": 10.412, "b": 3.455, "c": 12.127}, "sites": [["Ba", "4c", 0.2468, 0.25, 0.1491], ["Y", "4c", 0.0735, 0.25, 0.3889], ["Y", "4c", 0.078, 0.25, 0.8911], ["O", "4c", 0.0709, 0.25, 0.5742], ["O", "4c", 0.2906, 0.25, 0.8405], ["O", "4c", 0.384, 0.25, 0.5183], ["O", "4c", 0.4813, 0.25, 0.283]], "relaxed_in": "r²SCAN", "starting_structure": "a calculated one from the Materials Project"}, "values": {"host_band_gap_eV": 4.84, "stable_charges": null, "transition_levels": [{"charges": "+2/+1", "above_valence_band_eV": null, "below_conduction_band_eV": null}], "formation_energy_with_fermi_level_at_valence_band_top_eV": {"+2": -1.31, "+1": null}, "formation_energy_with_fermi_level_in_mid_gap_eV": 3.53, "growth_for_these_energies": {"favours_the_defect": "most", "chemical_potentials_from_elements_at_0_K_eV": {"Ba": 0.0}, "in_equilibrium_with": ["elemental Ba"]}, "opposite_growth": {"chemical_potentials_from_elements_at_0_K_eV": {"Ba": -4.64}, "in_equilibrium_with": ["O₂ gas at 1000 K and 1 bar", "solid Y₂O₃ from the Materials Project"], "adds_to_formation_energy_eV": 4.64}, "unpaired_electrons": {"+2": 0, "+1": 1}}, "ground_state": {"method": "r²SCAN", "program": "our DFT code", "energy_above_hull_meV_per_atom": 0, "magnetic_order": "none"}, "notes_on_the_results": {"notes": ["Aligned by the mean electrostatic potential, HSE06's valence-band top lies 0.76 eV below r²SCAN's, and its conduction-band bottom 0.27 eV above r²SCAN's, whose gap is 3.81 eV with the supercell's settings. Unless it is said below, a deep level stays put while those edges move, so its depth changes by that edge's shift.", "The formation energies and levels are from single points in our DFT code with r²SCAN, at the same k-point, on the structures that VASP relaxed: the perfect cell's and the defect's at charges of +2, +1 and 0, and also as the trapped electron distorts it. The elements' energies are our DFT code's too, as the chemical potentials are. The structures, the spins, the orbitals that decide which states count, the band masses, the changes in the larger supercell and the relaxation that follows a capture are VASP's. So are r²SCAN's own gap and band edges above.", "With r²SCAN, VASP also relaxed the states that are stable or nearly so in a larger supercell, of 168 atoms whose images lie 14.7 Å apart, and corrected them likewise. That changed their energies by −0.21 eV at +2 and −0.15 eV at +1 with the electron trapped. The results include those changes, while the structures, the relaxation that follows a capture and the energy of any state that wasn't run there are the first cell's. Counting from the valence-band top, the first cell alone gave (+2/+1) at 4.23 eV; (+1/0) not settled. Not all of that is settled. A still larger cell might move the formation energy by up to as much again, either way.", "Not every state passed its checks in the larger supercell: at a charge of +1, a carrier that was held in the first cell didn't stay localised there (in the form without the electron trapped). So that cell gives no settled energy at a charge of +1. Any figure for that charge is only rough, and takes its change from the nearest states that passed, as −0.21 eV at +1. That leaves the list of stable charges and the levels (+2/+1) and (+1/0) unsettled.", "It isn't known whether the defect can turn negative.", "At a charge of +2, it has 5 O at 2.34 to 2.72 Å, and one Ba atom has moved 0.8 Å away from it. At a charge of +1 the defect has the localised electron. 28% of its orbital is on one Ba, with 17% on another Ba and 22% in all on three Y, up to 5.1 Å away. The first Ba's 8 bonds to O, of 2.47 to 3.36 Å, change by between −0.11 and +0.41 Å. The Ba moves 0.32 Å relative to those neighbours.", "At a charge of 0 it or the atoms near it can rearrange, but the best such structure that was found seems to miss being stable by 0.57 eV (which isn't settled) where it comes nearest: it has 4 O at 2.40 to 2.62 Å, 1 Y at 2.73 Å and 2 Ba at 2.85 Å, and one O atom has moved 1.0 Å away from it.", "The following capture's numbers are only for information, and aren't settled, since the energy of one of its two charges isn't. At a charge of +1 the defect can capture a hole from the valence-band top, which frees 4.29 eV. The atoms then move, by 7.1 amu^½ Å in mass-weighted distance, and give 0.70 eV to phonons, so the emission peaks at 3.60 eV. Of that relaxation, 0.31 eV is the correction for the cell's size, mostly for the ions' polarisation beyond it. The motion and its forces are only those within the cell. By the forces that set off that motion, the phonons' mean energy is 49 meV, and so the Huang–Rhys factor is 14. That makes the band 0.43 eV wide at half its height in the cold, and 0.51 eV at 300 K. The two states' parabolas cross 4.6 eV up, which is the classical barrier to capture without light. Any error in HSE06's gap passes into these energies.", "These further numbers aren't settled. By r²SCAN's own states, at +2, +1 and 0, without the trapped one, (+1/0) lies 0.37 eV inside the conduction band.", "At a charge of +1 the electron is loosely trapped. In our tests such ones came out up to 1.1 eV deeper than in HSE06, so that charge's energy and levels aren't settled. Whether a charge more negative than +1 is stable isn't known, since that turns on an energy that this method can't give.", "These numbers aren't settled, and are only for information. The charges that came out stable are +2, +1 and 0. With the Fermi level at the valence-band top, the formation energy came out at 2.98 eV at a charge of +1 and 7.79 eV or less at 0. A bound isn't a run's energy, but that of the next charge with a weakly bound carrier added. A localised carrier's energy is from an orbital of the distorted cell without it, and moves with its band edge from r²SCAN to HSE06. Counted from the valence-band top, the runs put the level (+2/+1) at 4.29 eV.", "O₂ is taken as no richer than at 1000 K and 1 bar, and all else is at 0 K. With the Fermi level less than 0.66 eV above the valence-band top its energy is below zero, so it would form until it had pushed the Fermi level back.", "The remaining notes are on the crystal's structure and ground state.", "Learned potentials relaxed some other structures of this formula and put them higher, and DFT didn't calculate them, so one may still be lower."]}, "run_times": {"this_property": ["Our DFT code, r²SCAN single point (28 atoms, 24 k-points): 22 s on 4 vCPUs (Intel Xeon 6975P-C).", "Our DFT code, HSE06 single point with band energies (28 atoms, 12 k-points, bands at 4 k-points): 2.0 min on 16 vCPUs (AMD EPYC).", "Our DFT code, r²SCAN single point with band energies (28 atoms, 48 k-points, bands at 4 k-points): 22 s on 4 vCPUs (Intel Xeon 6975P-C).", "Our DFT code, r²SCAN DFPT Γ-point phonons, permittivity and Born charges with their ground state (28 atoms, 24 k-points, further k-points of its own for the field's response): 56 s on 16 vCPUs (AMD EPYC).", "pydefect, finite-size charge corrections, 29 runs: 2 to 6 s each on 4 vCPUs, summing to 85 s.", "Our DFT code, r²SCAN single point, 5 runs (1 k-point): from 32 s (84 atoms) to 72 s (85 atoms, charged cell) on 4 vCPUs (Intel Xeon), summing to 4.2 min.", "Our DFT code, r²SCAN single point with band energies (28 atoms, 48 k-points, bands at 13 k-points): 39 s on 4 vCPUs (Intel Xeon).", "Its runs, timed or not, include those on the perfect crystal, and any on an element, but not those behind its hull of competing phases."]}}